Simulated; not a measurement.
{"formula": "Sm2Tc2O7", "space_group": "Fd-3m", "property": "phonon spectrum", "method": {"name": "harmonic phonons by finite displacements in r²SCAN", "program": "Our DFT code for the forces and phonopy 4.13 for the interpolation, with our own scripts for the force constants and sums", "known_error": "In our tests of r²SCAN on magnetic insulators, mostly with a U, the highest optical frequency at Γ, without any longitudinal shift, was typically 1% from the measured one and at worst 35% (17 crystals), and the entropy, which lacks the spins' part, up to 22% too low (4)."}, "notes": ["The force constants are from frozen waves at 4 distinct wavevectors, on a superlattice that is at least 14 Å across.", "Its magnetic state has less symmetry than its space group, as has any distortion that comes with it, which can split modes, and where it makes two kinds of one named point, the softer is listed.", "The LO–TO splitting is from Born charges and ε∞ found by perturbation theory in our DFT code with PBEsol+U, on the crystal as relaxed in PBEsol+U, with a U of 3.5 eV on Tc, so the longitudinal modes and the highest frequency are less sure than the rest.", "The sums over the modes are given whether or not the crystal survives to each temperature, and leave out anharmonicity, thermal expansion and the spins' part.", "The sums also lack the part of the 4f electrons that are held in the core.", "An instability between the calculated wavevectors could be missed, as could a weak one to a uniform strain.", "The Debye temperature is that of a Debye spectrum with the same mean frequency, and can lie far from the usual one, which rests on the sound waves.", "The dispersion's lines are in the reciprocal axes of the conventional cell, and run from Γ up to the wave that doubles the primitive cell. A point with * is interpolated, which is least sure for the lowest branches, and can make a real mode imaginary. At ζ = 0 the longitudinal modes have their shift for that direction. The moments make some equivalent directions unlike. Each line is only one of those, and its indices don't say which.", "Our tests of these vibrations against measurement had no crystal with a partly filled 4f shell in the core.", "The remaining notes are on the crystal's structure and ground state.", "Sm is calculated as trivalent, with its 4f electrons held in the core, so their moment and levels are left out. Its PAW file is pslibrary's, regenerated with an added f projector that was set by agreement with VASP.", "Sm's empty 4f level may really lie below the conduction band, and narrow the gap.", "r²SCAN can choose the wrong magnetic order, or give one to a crystal that really has none."], "caution": "The crystal's structure or ground state is in some doubt; see the notes after the results.", "structure": {"origin_choice": 2, "cell": {"a": 10.357}, "sites": [["Sm", "16c", 0, 0, 0], ["Tc", "16d", 0.5, 0.5, 0.5], ["O", "8a", 0.125, 0.125, 0.125], ["O", "48f", 0.4174, 0.125, 0.125]], "relaxed_in": "r²SCAN", "starting_structure": "a calculated one from the Materials Project"}, "values": {"has_imaginary_modes": false, "highest_frequency_cm-1": 737, "optical_frequencies_at_gamma_cm-1": [53, 53, 54, 95, 95, 108, 111, 111, 136, 141, 141, 178, 181, 181, 190, 203, 217, 232, 232, 253, 256, 256, 258, 280, 288, 288, 289, 298, 315, 315, 327, 327, 331, 338, 340, 371, 371, 386, 386, 415, 424, 424, 424, 428, 433, 447, 447, 490, 509, 514, 514, 567, 570, 570, 571, 573, 573, 607, 613, 613, 720, 724, 724], "frequencies_at_zone_boundary_cm-1": {"L": [55, 66, 66, 77, 78, 98, 99, 123, 125, 128, 136, 137, 164, 166, 182, 183, 185, 185, 188, 208, 212, 212, 216, 224, 230, 268, 274, 284, 295, 295, 304, 314, 327, 329, 337, 341, 360, 363, 369, 371, 386, 391, 394, 397, 424, 431, 441, 445, 447, 458, 504, 505, 550, 556, 570, 572, 574, 589, 593, 603, 606, 612, 664, 722, 723, 728], "X": [65, 65, 82, 82, 89, 91, 115, 117, 124, 124, 139, 144, 171, 176, 186, 192, 193, 193, 198, 198, 199, 206, 206, 213, 246, 246, 256, 256, 295, 295, 314, 325, 332, 336, 357, 357, 357, 359, 360, 370, 370, 387, 401, 403, 403, 429, 442, 449, 449, 458, 496, 521, 560, 560, 561, 574, 582, 589, 589, 602, 604, 618, 693, 693, 726, 733]}, "dispersion_cm-1": {"(ζ, 0, 0)": {"ζ = 0": [0, 0, 0, 53, 53, 54, 95, 95, 108, 111, 124, 136, 141, 147, 178, 181, 181, 190, 203, 217, 232, 240, 253, 256, 257, 258, 280, 288, 289, 289, 298, 315, 316, 327, 327, 331, 338, 340, 371, 371, 386, 415, 419, 424, 424, 428, 433, 433, 447, 473, 490, 509, 514, 567, 570, 570, 571, 573, 573, 607, 612, 613, 667, 720, 724, 724], "ζ = 1/2*": [52, 53, 64, 64, 66, 92, 99, 109, 120, 122, 132, 138, 145, 164, 167, 170, 187, 194, 207, 207, 218, 224, 228, 239, 245, 267, 273, 276, 287, 299, 303, 313, 318, 330, 337, 339, 347, 360, 369, 375, 380, 401, 409, 413, 416, 421, 439, 446, 450, 458, 505, 512, 529, 565, 570, 574, 579, 579, 584, 608, 609, 613, 672, 719, 723, 727], "ζ = 1": [66, 66, 80, 82, 89, 89, 114, 116, 124, 125, 137, 141, 171, 174, 185, 188, 192, 196, 196, 200, 203, 203, 208, 208, 249, 257, 260, 266, 284, 294, 314, 319, 327, 339, 356, 356, 358, 358, 362, 368, 371, 397, 400, 401, 406, 418, 444, 452, 452, 456, 502, 514, 563, 563, 569, 569, 586, 587, 598, 603, 604, 610, 691, 700, 726, 730]}, "(ζ, ζ, 0)": {"ζ = 0": [0, 0, 0, 53, 53, 54, 95, 95, 108, 111, 124, 136, 141, 147, 178, 181, 181, 190, 203, 217, 232, 240, 253, 256, 257, 258, 280, 288, 289, 289, 298, 315, 316, 327, 327, 331, 338, 340, 371, 371, 386, 415, 419, 424, 424, 428, 433, 433, 447, 473, 490, 509, 514, 567, 570, 570, 571, 573, 573, 607, 612, 613, 667, 720, 724, 724], "ζ = 1/2*": [59, 65, 69, 70, 79, 91, 103, 121, 127, 134, 136, 139, 152, 168, 169, 176, 184, 193, 202, 207, 214, 216, 221, 231, 234, 265, 268, 274, 280, 304, 314, 318, 323, 329, 335, 346, 359, 361, 364, 374, 388, 392, 395, 407, 410, 439, 439, 441, 451, 454, 501, 515, 544, 564, 566, 575, 577, 584, 591, 605, 608, 613, 672, 711, 725, 734], "ζ = 1": [65, 65, 82, 82, 89, 91, 115, 117, 124, 124, 139, 144, 171, 176, 186, 192, 193, 193, 198, 198, 199, 206, 206, 213, 246, 246, 256, 256, 295, 295, 314, 325, 332, 336, 357, 357, 357, 359, 360, 370, 370, 387, 401, 403, 403, 429, 442, 449, 449, 458, 496, 521, 560, 560, 561, 574, 582, 589, 589, 602, 604, 618, 693, 693, 726, 733]}, "(ζ, ζ, ζ)": {"ζ = 0": [0, 0, 0, 53, 53, 54, 95, 95, 109, 111, 121, 138, 141, 146, 178, 181, 181, 190, 203, 220, 232, 239, 253, 256, 257, 258, 280, 288, 288, 289, 298, 315, 315, 327, 327, 331, 338, 340, 371, 376, 386, 415, 420, 424, 424, 428, 432, 436, 447, 468, 490, 511, 514, 567, 570, 570, 571, 573, 573, 605, 612, 613, 666, 720, 724, 724], "ζ = 1/4*": [44, 46, 55, 65, 66, 91, 98, 99, 116, 118, 136, 139, 142, 156, 172, 178, 180, 191, 200, 217, 224, 228, 233, 237, 244, 269, 273, 283, 293, 296, 304, 311, 320, 322, 330, 335, 353, 356, 370, 376, 387, 401, 405, 411, 425, 429, 437, 442, 448, 457, 507, 510, 520, 566, 569, 572, 573, 580, 583, 605, 611, 613, 666, 721, 723, 726], "ζ = 1/2": [55, 66, 66, 77, 78, 98, 99, 123, 125, 128, 136, 137, 164, 166, 182, 183, 185, 185, 188, 208, 212, 212, 216, 224, 230, 268, 274, 284, 295, 295, 304, 314, 327, 329, 337, 341, 360, 363, 369, 371, 386, 391, 394, 397, 424, 431, 441, 445, 447, 458, 504, 505, 550, 556, 570, 572, 574, 589, 593, 603, 606, 612, 664, 722, 723, 728]}}, "density_of_states": {"bin_width_cm-1": 40, "percent_of_modes": [0, 7, 5, 7, 9, 9, 5, 6, 9, 8, 5, 6, 3, 2, 9, 4, 1, 2, 3]}, "mean_frequency_cm-1": 340, "mean_frequency_by_element_cm-1": {"Sm": 128, "Tc": 244, "O": 428}, "debye_temperature_of_the_mean_frequency_K": 653, "widest_gap_cm-1": 45, "branch_groups": [{"branches": 50, "range_cm-1": [0, 473], "kinetic_energy_percent": {"O": 53, "Sm": 24, "Tc": 23}}, {"branches": 12, "range_cm-1": [490, 618], "kinetic_energy_percent": {"O": 96}}, {"branches": 4, "range_cm-1": [663, 737], "kinetic_energy_percent": {"O": 96}}], "zero_point_energy_meV_per_atom": 63.3, "vibrational_free_energy_meV_per_atom": {"50 K": 63, "100 K": 61, "200 K": 52, "298 K": 34, "600 K": -55, "1000 K": -230}, "vibrational_entropy_J_per_K_mol_atoms": {"50 K": 1.5, "100 K": 5.2, "200 K": 13.4, "298 K": 20.4, "600 K": 35.6, "1000 K": 47.8}, "isochoric_heat_capacity_J_per_K_mol_atoms": {"50 K": 3.1, "100 K": 8.1, "200 K": 15.6, "298 K": 19.5, "600 K": 23.3, "1000 K": 24.3}, "isochoric_specific_heat_at_298_K_J_per_g_K": 0.352, "mean_on_site_force_constant_N_per_m": {"Sm": 203, "Tc": 427, "O": 197}, "rms_displacement_along_one_axis_at_298_K_Å": {"Sm": 0.077, "Tc": 0.053, "O": 0.075}, "rms_displacement_along_one_axis_at_0_K_Å": {"Sm": 0.034, "Tc": 0.03, "O": 0.054}}, "ground_state": {"method": "r²SCAN", "program": "our DFT code", "energy_above_hull_meV_per_atom": 0, "magnetic_order_without_4f_moments": "antiferromagnetic"}, "notes_on_the_results": {"notes": ["The optical frequencies at Γ are without the shift of the longitudinal modes, which takes none above the highest.", "The zone's boundary is listed only where a wave doubles the cell. The softest mode there has 100% of its kinetic energy on Sm, and moves the atoms mostly across the wavevector. Sm moves furthest.", "The forces are those of its calculated antiferromagnetic order at 0 K.", "The remaining notes are on the crystal's structure and ground state.", "In its magnetic order, a distortion shifts atoms by up to 0.02 Å, which is averaged out in the structure that is given.", "Without a U, the gap in r²SCAN of a compound with moments on an open d shell can be several times too narrow."]}, "run_times": {"this_property": ["Our DFT code, r²SCAN single point, 82 runs (spin-polarised): from 36 s (44 atoms, 64 k-points) to 3.4 min (88 atoms, 32 k-points) on 16 vCPUs, summing to 2.6 h.", "Our DFT code, PBEsol+U single point (44 atoms, 36 k-points, spin-polarised): 75 s on 4 vCPUs (AMD EPYC).", "Our DFT code, PBEsol+U single point (44 atoms, 72 k-points, spin-polarised): 50 s on 16 vCPUs (AMD EPYC).", "Our DFT code, PBEsol+U relaxation (44 atoms, 36 k-points, spin-polarised, 8 steps): 2.5 min on 16 vCPUs (AMD EPYC).", "Our DFT code, PBEsol+U single point with band energies, 2 runs (44 atoms, 72 k-points, spin-polarised): 75 s (bands at 6 k-points) and 2.4 min (bands at 29 k-points) on 16 vCPUs (AMD EPYC).", "Our DFT code, PBEsol+U DFPT permittivity and Born charges with their ground state (44 atoms, 36 k-points, 144-point k-mesh for the field's response in a reduced basis, spin-polarised): 8.0 min on 32 vCPUs (AMD EPYC).", "phonopy, phonon spectrum and thermal properties from given force constants (22 atoms): 5 s on 4 vCPUs (AMD EPYC).", "phonopy, phonon density of states from given force constants (22 atoms): 3 s on 4 vCPUs (AMD EPYC).", "phonopy, phonon dispersion from given force constants (22 atoms): 1 s on 4 vCPUs (AMD EPYC).", "Together these used 47 vCPU-hours."]}}